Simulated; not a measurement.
{"formula": "NiRh3Ga4", "space_group": "Fmmm", "property": "Bader charges", "method": {"name": "r²SCAN, with Bader's analysis of the density", "program": "our DFT code", "known_error": "In our tests on over 100 crystals, our DFT code's and VASP's mean charges of an element differed by 0.01 e in the median, and by about 0.3 e at most, in perchlorates, where our DFT code's match a calculation with all the electrons."}, "notes": ["Sites are numbered by element in the order of the structure's list, and are given only where an element's atoms differ by 0.05 e or more.", "A Bader charge is not an oxidation state: in a salt it's usually smaller, and in an alloy it also counts how the atoms share the space.", "Our own script averages the atoms' charges, and gives any maximum of the density on a bond between two like atoms of a non-metal or metalloid to those atoms.", "Electrons between the atoms, as in an electride, count as an atom's unless the density has a maximum there."], "structure": {"cell": {"a": 5.786, "b": 6.376, "c": 11.476}, "sites": [["Ni", "4a", 0, 0, 0], ["Rh", "4b", 0, 0, 0.5], ["Rh", "8i", 0, 0, 0.2462], ["Ga", "16j", 0.25, 0.25, 0.1231]], "relaxed_in": "r²SCAN", "starting_structure": "a calculated one from the Alexandria database"}, "values": {"mean_charges_e": {"Ni": -0.19, "Rh": -0.72, "Ga": 0.59}, "charges_of_unlike_sites_e": {"Rh1": -0.79, "Rh2": -0.69}, "mean_basin_volumes_Å3": {"Ni": 12.2, "Rh": 16.3, "Ga": 11.2}}, "ground_state": {"method": "r²SCAN", "program": "our DFT code", "energy_above_hull_meV_per_atom": 44, "magnetic_order": "none"}, "run_times": {"this_property": ["Our DFT code, r²SCAN single point with Bader charges (8 atoms, 864 k-points): 29 s on 4 vCPUs (AMD EPYC)."]}}